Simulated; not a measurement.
{"formula": "AgAlSiSe4", "space_group": "I-4", "property": "point defect", "of": {"defect": "Al on Si's site"}, "method": {"name": "r²SCAN+rVV10 supercell at one k-point, searched from several starting structures in PBEsol, corrected for its size, and set against HSE06's band edges", "program": "VASP 6.6.1, with our DFT code for the band edges and the permittivity, and pydefect 0.10.1 for the correction"}, "notes": ["Charges from +1 to −1 were calculated, in a supercell of 56 atoms whose images lie 11.5 Å apart. There, at one mean-value k-point, away from Γ, VASP relaxed seven defect structures with PBEsol, and then, with r²SCAN+rVV10, the best at each charge that the defect held. A relaxation stops, often at its first step in the second functional, once it is predicted to gain under 4 meV more in the first or 8 meV in the second, and that gain is counted. One that runs out of steps may have up to 50 meV left. The size correction (after Kumagai and Oba) uses a static permittivity of 8.5 to 8.7 by axis.", "The remaining notes are on the crystal's structure and ground state.", "r²SCAN+rVV10 puts Cu's and Ag's filled d levels too high, so such a compound's gap is typically 0.6 to 1.1 eV too narrow, and can close."], "caution": "Some of these results are doubtful; see the notes after them.", "structure": {"cell": {"a": 5.766, "c": 10.184}, "sites": [["Ag", "2a", 0, 0, 0], ["Al", "2c", 0, 0.5, 0.25], ["Si", "2b", 0, 0, 0.5], ["Se", "8g", 0.2166, 0.2304, 0.6354]], "relaxed_in": "r²SCAN+rVV10", "starting_structure": "a guess, made by putting other elements into a structure that a learned potential had relaxed, and scaling its cell"}, "values": {"host_band_gap_eV": 2.94, "stable_charges": [0, -1], "further_charges_may_be_stable": true, "transition_levels": [{"charges": "0/-1", "above_valence_band_eV": null, "below_conduction_band_eV": null}], "formation_energy_with_fermi_level_at_valence_band_top_eV": {"0": null, "-1": 1.19}, "formation_energy_with_fermi_level_in_mid_gap_eV": -0.28, "growth_for_these_energies": {"favours_the_defect": "most", "chemical_potentials_from_elements_at_0_K_eV": {"Al": -2.48, "Si": -1.53}, "in_equilibrium_with": ["elemental Se", "solid AgAlSe₂ from the Materials Project", "solid Al₂Se₃ from the Materials Project"]}, "opposite_growth": {"chemical_potentials_from_elements_at_0_K_eV": {"Al": -1.35, "Si": 0.0}, "in_equilibrium_with": ["elemental Ag", "solid SiSe₂ (structure by analogy)"], "adds_to_formation_energy_eV": 0.4}}, "ground_state": {"method": "r²SCAN+rVV10", "program": "our DFT code", "energy_above_hull_meV_per_atom": 0, "magnetic_order": "none"}, "notes_on_the_results": {"notes": ["Aligned by the mean electrostatic potential, HSE06's valence-band top lies 0.40 eV below r²SCAN+rVV10's, and its conduction-band bottom 0.19 eV above r²SCAN+rVV10's, whose gap is 2.34 eV with the supercell's settings. Unless it is said below, a deep level stays put while those edges move, so its depth changes by that edge's shift.", "The level (0/−1) isn't settled: at a charge of 0, the search for a trapped hole found only one that has at most a quarter of its orbital on any one atom, and whose depth this method can't give. It isn't known whether the defect can turn positive.", "At a charge of −1, it has 4 Se at 2.37 Å, where Si had 4 Se at 2.29 Å.", "These further numbers aren't settled. At a charge of 0 the search for a trapped hole found one that is bound by 0.25 eV, but only 23% of it lies on its leading atom. The distortion that traps the hole costs 0.53 eV, so that its light would peak at 2.16 eV.", "These numbers aren't settled, and are only for information. With the Fermi level at the valence-band top, the formation energy came out at 1.02 eV or less at a charge of 0. A bound isn't a run's energy, but that of the next charge with a weakly bound carrier added.", "With the Fermi level less than 1.75 eV below the conduction-band bottom its energy is below zero, so it would form until it had pushed the Fermi level back.", "Only the nearest neighbours are listed, so longer bonds may be left out. HSE06 often makes so wide a gap too narrow, by a few tenths of an eV or, in the widest, by over 2 eV, so levels may lie further from one edge or both than is given, and one just inside the true gap may be missed. The edges' error also passes into the formation energies of charged states, and of those with a shallow or localised carrier."], "on_the_method": {"known_error": "This sort of defect wasn't checked systematically, but donors' levels deeper than 0.1 eV were 0.4 eV from measured ones on average, and anion vacancies' 0.6 eV; formation energies were 0.5 eV off for Schottky and Frenkel pairs, nearly all in halides, and a like calculation of neutral oxygen vacancies was 0.8 eV off."}}, "run_times": {"this_property": ["Our DFT code, r²SCAN single point, 2 runs (7 atoms): 13 s (245 k-points) and 14 s (4×4×4 k-mesh) on 4 vCPUs (AMD EPYC).", "Our DFT code, r²SCAN single point with band energies, 2 runs (7 atoms, 4×4×4 k-mesh): 12 s (bands at 19 k-points) and 20 s (bands at 63 k-points) on 4 vCPUs (AMD EPYC).", "Our DFT code, HSE06 single point with band energies (7 atoms, 4×4×4 k-mesh, bands at 4 k-points): 25 s on 16 vCPUs (AMD EPYC).", "Our DFT code, r²SCAN single point with band energies (7 atoms, 5×5×5 k-mesh, bands at 4 k-points): 6 s on 4 vCPUs (AMD EPYC).", "Our DFT code, r²SCAN DFPT Γ-point phonons, permittivity and Born charges with their ground state (7 atoms, 5×5×5 k-mesh, further k-points of its own for the field's response): 29 s on 16 vCPUs (Intel Xeon).", "pydefect, finite-size charge corrections, 9 runs: 2 to 3 s each on 4 vCPUs (Intel Xeon), summing to 19 s.", "Its runs, timed or not, include those on the perfect crystal, and any on an element, but not those behind its hull of competing phases."]}}